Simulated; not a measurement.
{"molecule": "W(OMe)4", "what": "How tetramethoxotungsten ionises, takes up an electron and breaks into ions, in the gas", "formula": "C4H12O4W", "ligands": {"OMe": "methoxo"}, "about": "Each species is calculated as one molecule in vacuum, in its lowest form found. Molecules are chosen to fill series, and some have never been made.", "series": ["The ions of M(OMe)4, in the gas", "The ions of WX4, in the gas", "The ions of W(OMe)ₙ, in the gas", "Ions by the loss of OMe from M(OMe)4, in the gas", "Ions by the loss of X from WX4, in the gas", "Ions by the loss of OMe from W(OMe)ₙ, in the gas"], "method": {"program": "PySCF 2.15.1, with density fitting. Our own code converges most of its orbitals, by direct minimisation, moves the atoms, and does some of its sums in a faster order.", "structures": "Relaxed in ωB97X-D3(BJ) and def2-TZVP (def2-SVP on C and H past 12 atoms), with core potentials beyond Kr, and with diffuse s and p functions for an anion. Differences of its forces gave the harmonic vibrations. Hirshfeld's charges and spins rest on spherical, spin-restricted Hartree–Fock atoms in their ground configurations, with fractional fillings.", "search": "A neutral's shapes, conformers and spins were searched with the learned potential OrbMol-v2, and then with DFT. Each ion was relaxed in its likely spins, first in def2-SVP, from the neutral's structure, from forms that the potential proposed and, with up to 8 atoms, from stretched and bent ones. It's the lowest form that any start reached, even if its bonds changed. Other isomers weren't searched for, and may lie lower.", "energies": "Differences of single points on those structures, with all electrons and scalar relativity (X2C), in x2c-TZVPPall with diffuse s, p and d functions (on H, x2c-TZVPall with a diffuse s). Each electronic state is the lowest found in ωB97X-D3(BJ), and the other methods start from it. Open shells are unrestricted, and so is a singlet where that was found to lower it. The main method is ωB97M-V, whose VV10 term is added after convergence, and B2GP-PLYP is a double hybrid. Each species has the spin that is lowest in ωB97M-V, unless all three other functionals put another lower. PBE0, and r²SCAN more so, tend to spread a hole or an extra electron too widely, which makes such ions too stable. An anion counts only if it holds its electron, in ωB97M-V and at its own structure, since the energy of one that doesn't depends on the basis.", "shared_terms": "Every method's value includes the same spin–orbit shift, from two-component X2C with Boettger's screening, in a split-valence basis, with 30% exact and 70% non-collinear Slater exchange, whose spin part is scaled where a transition metal's spin would otherwise change. In tests that scaling itself lowered a state by up to 0.14 eV (2% of an ionisation energy), and which states had it isn't recorded. The shift can also miss much of a degenerate level's lowering, which matters most in small radicals of heavy metals. Adiabatic values and thresholds are for 0 K, with the same unscaled zero-point energies. Vertical ones have none. An affinity is positive where the anion lies below the neutral.", "neutrals_whose_search_was_refined_in_PBE0-D3(BJ)_in_dft": ["W(OMe)4", "OCH3"]}, "checks_against_measurements": ["On 24 measured vertical ionisation energies of transition metals' compounds (d⁰ and d¹⁰ halides and oxides, metallocenes and two carbonyls), ωB97M-V is off by a mean of 0.22 eV (2.3%), which passes the limit of 5% that was set beforehand, as do its trends. It had no case like this one, so this counts as unchecked.", "On 23 measured adiabatic ionisation energies of transition metals' compounds (small oxides, carbonyls, Cp compounds and three monofluorides), ωB97M-V is off by a mean of 0.22 eV (2.9%), which passes the limit of 5% that was set beforehand, as do its trends. It had no case like this one, so this counts as unchecked.", "On 36 measured adiabatic electron affinities of transition metals' compounds (mostly oxides and carbonyls, with only two halides), ωB97M-V is off by a mean of 0.20 eV (9.8%), which passes the limit of 12% that was set beforehand, as do its trends. It had no case like this one, so this counts as unchecked.", "On 14 measured vertical detachment energies (two thirds of them of metal halides' closed-shell anions), ωB97M-V is off by a mean of 0.13 eV (2.7%), but that is too few to judge. It gave no value for 1 more. Its mean signed error is -2.0%, and its largest is 0.22 eV. Its differences between related molecules are 17% off, and 5 of the 5 that are clearly not zero have the right sign. The other methods' mean errors are PBE0-D3(BJ) 11.1% on 14, r²SCAN-D4 15.0% on 14, B2GP-PLYP-D3(BJ) 5.4% on 14, CCSD(T) 1.2% on 14.", "On 16 measured thresholds of dissociative ionisation (of halomethanes, three hydrides and three carbonyls), ωB97M-V is off by a mean of 0.25 eV (2.1%), which passes the limit of 3% that was set beforehand, as do its trends. It had no case like this one, so this counts as unchecked.", "Vertical affinities and the other thresholds have no check of their own."], "check_of_the_search": "120 of these molecules, of up to 25 atoms, were drawn at random and calculated again from other starts, with twice the search. Of 63 main-group ones, 59 kept their ionisation energies and adiabatic affinity within 0.05 eV (about 0.5% of an ionisation energy), and in 1 a value changed by over 0.2 eV or only one search found the ion. Of 57 with a transition metal, 54 kept their ionisation energies and adiabatic affinity within 0.05 eV (about 0.5% of an ionisation energy), and in none a value changed by over 0.2 eV or only one search found the ion.", "check_in_a_second_code": "Psi4 1.11 repeated ωB97M-V's single points for 56 small molecules drawn at random, from its own first guess and with no search for the electronic state. Of 99 adiabatic ionisation energies and affinities, 88 agree within 0.02 eV (about 0.2% of an ionisation energy, or 1% of an affinity), and 9 differ by over 0.1 eV. In 8 of those Psi4's total energies are the higher, as they would be if it stopped in a higher state. The median difference is 0.3 meV. ", "doubts": ["Some of these results are doubtful; see the notes after them."], "ionisation": {"vertical_ionisation_energy": {"eV": {"ωB97M-V": 6.93, "PBE0-D3(BJ)": 6.61, "r²SCAN-D4": 6.43, "B2GP-PLYP-D3(BJ)": 6.62}, "agreement": "They agree on its sign, and span 0.50 eV (7% of ωB97M-V's).", "of_which_eV": {"spin–orbit": 0.06}}, "adiabatic_ionisation_energy": {"eV": {"ωB97M-V": 6.14, "PBE0-D3(BJ)": 5.9, "r²SCAN-D4": 5.87, "B2GP-PLYP-D3(BJ)": 5.98}, "agreement": "They agree on its sign, and span 0.27 eV (4% of ωB97M-V's).", "of_which_eV": {"zero-point": -0.02, "spin–orbit": 0.0}}, "the_ion's_relaxation_from_the_neutral's_structure_in_ωB97M-V_eV": -0.72, "the_orbital_that_is_emptied_in_ωB97M-V": {"percent_on": {"W 5d": 68, "W 6s": 26, "O 2p": 4}, "rms_radius_Å": 1.5, "without_that_electron_it_is_a": "doublet"}}, "attachment": {"adiabatic_electron_affinity": {"eV": {"ωB97M-V": 0.36, "PBE0-D3(BJ)": 0.26, "r²SCAN-D4": 0.19, "B2GP-PLYP-D3(BJ)": 0.16}, "agreement": "They agree on its sign, and span 0.20 eV (56% of ωB97M-V's).", "of_which_eV": {"zero-point": 0.1, "spin–orbit": -0.01}}, "anion's_vertical_detachment_energy": {"eV": {"ωB97M-V": 1.18, "PBE0-D3(BJ)": 1.08, "r²SCAN-D4": 0.92, "B2GP-PLYP-D3(BJ)": 1.08}, "agreement": "They agree on its sign, and span 0.26 eV (22% of ωB97M-V's).", "of_which_eV": {"spin–orbit": -0.08}}, "the_extra_electron's_orbital_in_the_relaxed_anion_in_ωB97M-V": {"percent_on": {"W 5d": 82, "O 2p": 10}, "rms_radius_Å": 1.4, "note": "One of the two states is a broken-symmetry singlet, which can make this orbital too local.", "without_that_electron_it_is_a": "singlet"}, "notes": ["At the neutral's structure, W(OMe)4⁻ isn't bound in these calculations, so no vertical affinity is given."]}, "breaking": {"a_threshold_is": "The least energy that an electron has to bring, for two parts at rest in their lowest forms. An ion can appear later than that, since no barrier or rate of breaking is calculated, and attachment happens only at the molecule's resonances, which aren't calculated either. A negative threshold means that the step gives out energy. To break a bond into neutrals or an ion pair, an electron usually has to excite the molecule first, which can take several eV more than the energy given. Only the breaks that are listed were calculated, and another, such as one within a ligand or the loss of H2 or HX, may need less.", "breaks": [{"parts": [{"species": "W(OMe)3", "name": "trimethoxotungsten", "spins": {"W(OMe)3": "doublet", "W(OMe)3⁺": "singlet", "W(OMe)3⁻": "triplet"}, "in_ωB97M-V_eV": {"adiabatic ionisation energy": 5.41}}, {"species": "OCH3", "name": "methoxy radical", "spins": {"OCH3": "doublet", "OCH3⁺": "singlet", "OCH3⁻": "singlet"}, "in_ωB97M-V_eV": {"adiabatic ionisation energy, to OCH3⁺ (rearranged)": 7.17, "adiabatic electron affinity": 1.46}, "notes": ["OCH3⁺ has 1 stretched or broken C–H bond (1.89 Å) and 1 new O–H contact at a bonding distance (0.98 Å).", "In the search's def2-SVP, the lowest form with the neutral's bonds is a triplet 3.5 eV higher, which may not be a minimum."]}], "thresholds": [{"bond dissociation energy at 0 K": "W(OMe)4 → W(OMe)3 + OCH3", "eV": {"ωB97M-V": 4.06, "PBE0-D3(BJ)": 3.99, "r²SCAN-D4": 4.14, "B2GP-PLYP-D3(BJ)": 4.24}, "agreement": "They agree on its sign, and span 0.25 eV (6% of ωB97M-V's).", "of_which_eV": {"zero-point": -0.19, "spin–orbit": -0.01}}, {"dissociative ionisation": "e⁻ + W(OMe)4 → W(OMe)3⁺ + OCH3 + 2 e⁻", "eV": {"ωB97M-V": 9.47, "PBE0-D3(BJ)": 9.39, "r²SCAN-D4": 9.51, "B2GP-PLYP-D3(BJ)": 9.49}, "agreement": "They agree on its sign, and span 0.12 eV (1% of ωB97M-V's).", "of_which_eV": {"zero-point": -0.15, "spin–orbit": -0.06}, "dissociation_energy_of_W(OMe)4⁺_into_these_in_ωB97M-V_eV": 3.32}, {"dissociative ionisation": "e⁻ + W(OMe)4 → W(OMe)3 + OCH3⁺ (rearranged) + 2 e⁻", "eV": {"ωB97M-V": 11.23, "PBE0-D3(BJ)": 11.35, "r²SCAN-D4": 11.58, "B2GP-PLYP-D3(BJ)": 11.42}, "agreement": "They agree on its sign, and span 0.35 eV (3% of ωB97M-V's).", "of_which_eV": {"zero-point": -0.08, "spin–orbit": -0.01}, "dissociation_energy_of_W(OMe)4⁺_into_these_in_ωB97M-V_eV": 5.09}, {"dissociative attachment": "e⁻ + W(OMe)4 → W(OMe)3⁻ + OCH3", "eV": {"ωB97M-V": 3.83, "PBE0-D3(BJ)": 3.7, "r²SCAN-D4": 3.86}, "of_which_eV": {"zero-point": -0.26, "spin–orbit": 0.06}, "dissociation_energy_of_W(OMe)4⁻_into_these_in_ωB97M-V_eV": 4.18}, {"dissociative attachment": "e⁻ + W(OMe)4 → W(OMe)3 + OCH3⁻", "eV": {"ωB97M-V": 2.6, "PBE0-D3(BJ)": 2.61, "r²SCAN-D4": 2.75, "B2GP-PLYP-D3(BJ)": 2.74}, "agreement": "They agree on its sign, and span 0.15 eV (6% of ωB97M-V's).", "of_which_eV": {"zero-point": -0.22, "spin–orbit": -0.01}, "dissociation_energy_of_W(OMe)4⁻_into_these_in_ωB97M-V_eV": 2.95}, {"ion pair": "e⁻ + W(OMe)4 → W(OMe)3⁺ + OCH3⁻ + e⁻", "eV": {"ωB97M-V": 8.0, "PBE0-D3(BJ)": 8.01, "r²SCAN-D4": 8.12, "B2GP-PLYP-D3(BJ)": 7.99}, "agreement": "They agree on its sign, and span 0.13 eV (2% of ωB97M-V's).", "of_which_eV": {"zero-point": -0.18, "spin–orbit": -0.06}}]}], "notes": ["In ωB97M-V the lowest dissociative ionisation here is e⁻ + W(OMe)4 → W(OMe)3⁺ + OCH3 + 2 e⁻, at 9.47 eV. It's the lowest in the other methods too.", "In ωB97M-V the lowest dissociative attachment here is e⁻ + W(OMe)4 → W(OMe)3 + OCH3⁻, at 2.60 eV. It's the lowest in the other methods too."]}, "structures": [{"species": "W(OMe)4", "spin": "singlet", "in_ωB97X-D3(BJ)": {"parts": [{"part": "W", "count": 1, "Hirshfeld_charge_e": 0.49}, {"part": "OMe", "count": 2, "distances_Å": {"W–O": 1.853}, "Hirshfeld_charge_e": -0.11}, {"part": "OMe", "count": 2, "distances_Å": {"W–O": 1.877}, "Hirshfeld_charge_e": -0.14}], "angles_degrees": {"O–W–O": [88, 90, 96, 164]}, "zero_point_energy_eV": 4.608, "atoms_Å": "W 0.000 0.000 0.000; C -2.189 1.649 -1.391; O -1.406 1.160 -0.334; H -2.328 0.862 -2.152; H -1.698 2.519 -1.856; H -3.173 1.959 -1.002; C 2.608 -1.368 -0.952; O 1.647 -0.899 -0.046; H 3.025 -2.323 -0.588; H 2.171 -1.528 -1.952; H 3.430 -0.638 -1.043; C -0.588 -2.434 -1.821; O -0.576 -1.094 -1.412; H 0.228 -3.004 -1.344; H -1.547 -2.905 -1.548; H -0.468 -2.488 -2.916; C 1.115 0.321 2.845; O 0.419 0.667 1.677; H 2.001 -0.284 2.590; H 1.437 1.239 3.364; H 0.462 -0.259 3.518"}}, {"species": "W(OMe)4⁺", "spin": "doublet", "⟨S²⟩_in_ωB97M-V": 0.75, "starts_relaxed": {"by the learned potential": 32, "by DFT": 3}, "in_ωB97X-D3(BJ)": {"parts": [{"part": "W", "count": 1, "Hirshfeld_charge_e": 0.92, "Hirshfeld_spin": 0.77}, {"part": "OMe", "count": 4, "distances_Å": {"W–O": 1.823}, "Hirshfeld_charge_e": 0.02, "Hirshfeld_spin": 0.06}], "angles_degrees": {"O–W–O": [98, 100, 134]}, "zero_point_energy_eV": 4.592, "atoms_Å": "W 0.000 0.000 0.000; C -1.496 2.564 -0.888; O -1.279 1.226 -0.426; H -2.479 2.595 -1.376; H -0.713 2.846 -1.606; H -1.482 3.244 -0.024; C 2.583 -0.187 -1.681; O 1.716 -0.284 -0.546; H 3.616 -0.281 -1.320; H 2.352 -1.003 -2.381; H 2.448 0.787 -2.173; C -1.079 -2.854 -0.538; O -0.808 -1.462 -0.729; H -0.213 -3.437 -0.882; H -1.275 -3.057 0.525; H -1.966 -3.108 -1.135; C -0.123 0.464 3.047; O 0.376 0.521 1.707; H 0.695 0.755 3.721; H -0.963 1.166 3.148; H -0.451 -0.559 3.282"}}, {"species": "W(OMe)4⁻", "spin": "doublet", "⟨S²⟩_in_ωB97M-V": 0.76, "spins_relaxed": ["doublet", "quartet"], "electronic_energies_of_other_low_spins_over_this_one_eV": {"quartet": {"ωB97M-V": 0.44, "PBE0-D3(BJ)": 0.27, "r²SCAN-D4": 0.37, "B2GP-PLYP-D3(BJ)": 0.5}}, "starts_relaxed": {"by the learned potential": 64, "by DFT": 6}, "in_ωB97X-D3(BJ)": {"parts": [{"part": "W", "count": 1, "Hirshfeld_charge_e": 0.28, "Hirshfeld_spin": 0.84}, {"part": "OMe", "count": 1, "distances_Å": {"W–O": 2.003}, "Hirshfeld_charge_e": -0.36, "Hirshfeld_spin": 0.06}, {"part": "OMe", "count": 1, "distances_Å": {"W–O": 1.964}, "Hirshfeld_charge_e": -0.36, "Hirshfeld_spin": 0.07}, {"part": "OMe", "count": 1, "distances_Å": {"W–O": 1.909}, "Hirshfeld_charge_e": -0.27, "Hirshfeld_spin": 0.01}, {"part": "OMe", "count": 1, "distances_Å": {"W–O": 1.923}, "Hirshfeld_charge_e": -0.28, "Hirshfeld_spin": 0.01}], "angles_degrees": {"O–W–O": [88, 89, 96, 172, 175]}, "zero_point_energy_eV": 4.509, "atoms_Å": "W 0.000 0.000 0.000; C -2.365 1.750 -0.689; O -1.793 0.865 0.220; H -2.226 1.437 -1.746; H -1.937 2.772 -0.606; H -3.460 1.839 -0.511; C 2.625 -1.217 0.839; O 1.832 -0.685 -0.176; H 3.692 -1.228 0.530; H 2.548 -0.622 1.771; H 2.342 -2.262 1.087; C -2.025 -1.544 -1.717; O -0.755 -1.114 -1.353; H -2.146 -2.625 -1.504; H -2.811 -0.996 -1.165; H -2.188 -1.395 -2.803; C -0.072 1.776 2.484; O 0.588 1.011 1.526; H -0.016 1.288 3.478; H 0.403 2.774 2.573; H -1.137 1.912 2.222"}}], "notes_on_the_results": {"doubts": ["ωB97M-V lies 0.31 eV outside the other functionals' range for the vertical ionisation energy, so the main value is unsure. In smaller compounds of transition metals where it did so, CCSD(T) usually lay towards the others.", "In the reference determinant of B2GP-PLYP-D3(BJ), W(OMe)3⁻ is a mixture of spins (⟨S²⟩ is 2.17, against 2.00 for a pure triplet), which makes B2GP-PLYP-D3(BJ) less sure.", "In ωB97M-V, W(OMe)4 at the anion's structure is a mixture of spins (⟨S²⟩ is 0.29, against 0.00 for a pure singlet), and no energy is corrected for that."]}, "run_times": ["ωB97X-D3(BJ) relaxations of a neutral species, with its vibrations, and its single points in four functionals and with spin–orbit coupling, and its ions at that structure, its Hartree–Fock orbitals and its dipole in small fields, in PySCF (21 atoms): 1,395 s on 16 vCPUs (AMD EPYC).", "search over the ions' shapes, conformers and spins, with the learned potential OrbMol-v2, 3 runs (5 to 21 atoms): 34 to 202 s each on 4 vCPUs (AMD EPYC, Intel Xeon).", "ωB97X-D3(BJ) relaxations of a cation, with its vibrations, and its single points in four functionals and with spin–orbit coupling, in PySCF (21 atoms): 1,951 s on 16 vCPUs (Intel Xeon).", "ωB97X-D3(BJ) relaxations of an anion, with its vibrations, and its single points in four functionals and with spin–orbit coupling, in PySCF (21 atoms): 2,639 s on 16 vCPUs (AMD EPYC).", "search over shapes, conformers and spins, with the learned potential OrbMol-v2 (16 atoms): 99 s on 4 vCPUs (AMD EPYC).", "ωB97X-D3(BJ) relaxations of a neutral species, with its vibrations, and its single points in four functionals and with spin–orbit coupling, and its ions at that structure, its Hartree–Fock orbitals and its dipole in small fields, in PySCF (16 atoms): 2,493 s on 8 vCPUs (AMD EPYC).", "ωB97X-D3(BJ) relaxations of a cation, with its vibrations, and its single points in four functionals and with spin–orbit coupling, in PySCF (16 atoms): 1,086 s on 8 vCPUs (AMD EPYC).", "ωB97X-D3(BJ) relaxations of an anion, with its vibrations, and its single points in four functionals and with spin–orbit coupling, in PySCF (16 atoms): 2,784 s on 8 vCPUs (AMD EPYC).", "ωB97X-D3(BJ) relaxations of a neutral species, with its vibrations, and its single points in four functionals and with spin–orbit coupling, and its ions at that structure, its Hartree–Fock orbitals and its dipole in small fields, in PySCF (5 atoms): 64 s on 4 vCPUs (AMD EPYC).", "ωB97X-D3(BJ) relaxations of a cation, with its vibrations, and its single points in four functionals and with spin–orbit coupling, in PySCF (5 atoms): 71 s on 4 vCPUs (AMD EPYC).", "ωB97X-D3(BJ) relaxations of an anion, with its vibrations, and its single points in four functionals and with spin–orbit coupling, in PySCF (5 atoms): 70 s on 4 vCPUs (AMD EPYC).", "a repeat of two charges' ωB97M-V single points, for the orbital between them, in PySCF (21 atoms): 282 s on 16 vCPUs (AMD EPYC)."]}